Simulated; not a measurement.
{"formula": "Ba2GaSn2", "space_group": "Amm2", "property": "relaxed structure and formation energy", "method": {"name": "r²SCAN", "program": "dft", "known_error": "On alloys and other crystals with few anions or none in our tests, it missed measured formation enthalpies by 0.05 eV per atom and volumes by 1.5% on average. Its competing phases and elements may have used any of our builds. Put on one zero, their energies agreed within 0.13 meV per atom in nine of ten, but about one magnetic run in fifty ended in another state."}, "notes": ["A learned potential took the relaxation's first steps, and DFT finished it. No distortion of lower symmetry was looked for, except any that an order of spins or orbitals brings, so the crystal may be unstable against one.", "The values with spin–orbit coupling rest on a further run, with no atom moved. All the others leave it out.", "The hull is built from a list of measured and predicted phases of these elements, in the same method. Most of those were relaxed by a learned potential and then loosely by DFT, which in a few left the potential's cell as it was.", "The states at the Fermi level are averaged over about 0.1 eV.", "A label such as Ba1 counts that element's sites, in the structure's order.", "The formation energy is relative to bcc Ba, α-Ga and grey Sn.", "Our list of phases has no other structure of this formula, so none was compared.", "r²SCAN puts grey tin, the reference for Sn, about 0.1 eV per atom too far below white tin, the metal (against the real difference in Mehl et al., arXiv:2010.07168). So a metal's formation energy can be about 0.1 eV too high for each Sn atom, as our fit to measured intermetallics also finds, with a wide scatter. That changes its energy above the hull only where elemental Sn is a competing phase."], "structure": {"cell": {"a": 5.058, "b": 4.384, "c": 15.554}, "sites": [["Ba", "2a", 0, 0, 0], ["Ba", "2a", 0, 0, 0.2376], ["Ga", "2b", 0.5, 0, 0.4252], ["Sn", "2b", 0.5, 0, 0.608], ["Sn", "2b", 0.5, 0, 0.8278]], "relaxed_in": "r²SCAN", "before_relaxation": {"source": "a calculated one from the Alexandria database", "space_group": "Amm2", "cell": {"a": 5.086, "b": 4.413, "c": 15.616}, "sites": [["Ba", "2a", 0, 0, 0], ["Ba", "2a", 0, 0, 0.2411], ["Ga", "2b", 0.5, 0, 0.4268], ["Sn", "2b", 0.5, 0, 0.6123], ["Sn", "2b", 0.5, 0, 0.8269]]}}, "values": {"formation_energy_eV_per_atom": -0.63, "energy_above_hull_meV_per_atom": 112, "cohesive_energy_eV_per_atom": 3.32, "band_gap_eV": 0.0, "states_at_fermi_level_per_eV_per_atom": 0.43, "unenhanced_sommerfeld_coefficient_mJ_per_K2_per_mol_of_atoms": 1.01, "density_g_per_cm3": 5.6, "volume_Å3_per_atom": 34.49, "magnetic_order": "none", "formation_energy_with_spin_orbit_eV_per_atom": -0.633, "band_gap_with_spin_orbit_eV": 0.0, "states_at_fermi_level_with_spin_orbit_per_eV_per_atom": 0.43, "dimensions_of_bonding": 3, "is_polar": true, "nearest_neighbours_Å": {"Ga–Sn": 2.66, "Ba–Ga": 3.54, "Ba–Sn": 3.63}, "neighbours": {"Ba1": "4 Ga at 3.54 Å, 6 Sn (2 at 3.68 and 4 at 3.74 Å) and 1 Ba at 3.70 Å", "Ba2": "8 Sn (4 at 3.63 and 4 at 3.91 Å), 3 Ba (1 at 3.70 and 2 at 4.38 Å) and 2 Ga at 3.86 Å", "Ga": "3 Sn (2 at 2.66 and 1 at 2.84 Å) and 6 Ba (4 at 3.54 and 2 at 3.86 Å)", "Sn1": "1 Ga at 2.84 Å, 1 Sn at 3.42 Å and 8 Ba (4 at 3.74 and 4 at 3.91 Å)", "Sn2": "2 Ga at 2.66 Å (111° apart), 1 Sn at 3.42 Å and 6 Ba (4 at 3.63 and 2 at 3.68 Å)"}, "lowest_mixture_of_other_formulas": [{"formula": "BaGaSn", "space_group": "P6_3/mmc", "share_of_atoms": 0.6, "formation_energy_eV_per_atom": -0.673, "structure_is_by_analogy": true}, {"formula": "BaSn", "space_group": "Cmcm", "share_of_atoms": 0.4, "formation_energy_eV_per_atom": -0.846, "structure_is_from": "the Materials Project"}], "energy_above_that_mixture_meV_per_atom": 112}, "notes_on_the_results": {"notes": ["No moments survive from a start with parallel spins."]}, "run_times": {"relaxation_and_ground_state": ["The learned potential PET-MAD, first guess at the structure, which DFT may not use (5 atoms): 16 s on 4 vCPUs (AMD EPYC).", "r²SCAN single point, 4 runs (5 atoms): from 11 s (216 k-points, light settings) to 25 s (216 k-points, spin-polarised, light settings) on 4 vCPUs (Intel Xeon), summing to 74 s.", "r²SCAN relaxation (5 atoms, 216 k-points, 5 steps): 27 s on 4 vCPUs (Intel Xeon).", "r²SCAN relaxation (5 atoms, 576 k-points, 5 steps): 24 s on 16 vCPUs (Intel Xeon).", "r²SCAN single point with band energies (5 atoms, 280 k-points, bands at 238 k-points): 14 s on 16 vCPUs (Intel Xeon).", "r²SCAN single point with density of states (5 atoms, 144 k-points, 1,152-point k-mesh for the density of states): 25 s on 4 vCPUs (Intel Xeon).", "r²SCAN+SOC single point with density of states (5 atoms, 144 k-points, 1,152-point k-mesh for the density of states): 35 s on 16 vCPUs (Intel Xeon).", "Together these used 29 vCPU-minutes."]}}